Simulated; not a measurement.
{"formula": "V2AuGa", "space_group": "P4/mmm", "property": "plasma frequency and Fermi velocity", "method": {"name": "r²SCAN", "program": "The DFT code and BoltzTraP2 26.3.1", "known_error": "In our tests on 28 metals, its plasma frequencies missed the measured ones by 13% in the median and were mostly too high, most of all in the magnets Fe and FeSn, at 1.7 and 2.6 times the measured."}, "notes": ["BoltzTraP2 interpolated the bands from 168 irreducible k-points. The sums over the Fermi surface are at 300 K, without spin–orbit coupling. The plasma frequency is Drude's, unscreened. All electrons are taken to have one mean free path λ, which isn't calculated. Correlations that make electrons heavier are left out.", "These are the figures of the magnetic order that is given, and can change much with that order.", "The remaining notes are on the crystal's structure and ground state.", "r²SCAN can give a metal moments that are too large, or that the real one lacks, and can choose the wrong order.", "r²SCAN's large moments on V made several metals' volumes over 5% too large in our tests."], "structure": {"cell": {"a": 3.784, "c": 4.185}, "sites": [["V", "2e", 0, 0.5, 0.5], ["Au", "1a", 0, 0, 0], ["Ga", "1c", 0.5, 0.5, 0]], "relaxed_in": "r²SCAN", "starting_structure": "a calculated one from the Alexandria database"}, "values": {"plasma_frequency_eV": 4.1, "rms_fermi_velocity_1e5_m_per_s": 5.46, "resistivity_times_mean_free_path_1e-16_ohm_m2": 17.1, "lowest_plasma_frequency_eV": 3.07, "highest_plasma_frequency_eV": 4.52, "resistivity_times_mean_free_path_along_best_axis_1e-16_ohm_m2": 13.8, "resistivity_times_mean_free_path_along_worst_axis_1e-16_ohm_m2": 32.0}, "ground_state": {"method": "r²SCAN", "program": "dft", "energy_above_hull_meV_per_atom": 0, "magnetic_order": "antiferromagnetic"}, "notes_on_the_results": {"notes": ["The plasma frequency is 4.52 eV in the ab plane and 3.07 along c, with a root mean square of 4.10. On their own k-mesh, these sums have 0.32 states per eV and atom at the Fermi level.", "The resistivity times λ is 13.8 × 10⁻¹⁶ Ω m² in the ab plane and 32.0 along c, with a harmonic mean of 17.1."]}, "run_times": {"this_property": ["r²SCAN single point with band energies, 3 runs (8 atoms, 726 k-points, spin-polarised): from 12 s (bands at 72 k-points) to 14 s (bands at 320 k-points) on 16 vCPUs (AMD EPYC), summing to 40 s.", "BoltzTraP2, band interpolation and Boltzmann transport, 2 runs (8 atoms, 10 bands): 7 s (168 irreducible k-points) and 9 s (72 irreducible k-points) on 4 vCPUs (AMD EPYC).", "Together these used 12 vCPU-minutes."]}}